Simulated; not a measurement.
{"formula": "Na3Pu4O12", "space_group": "P-1", "property": "magnetic ground state among collinear orders", "method": {"name": "r²SCAN", "program": "dft", "known_error": "On compounds of Ce, Yb and the actinides in our tests, it told rightly whether a magnet has a net moment or is an antiferromagnet in 29 of 41, and gave moments to 30 of 43 that have no magnetic order."}, "notes": ["The moments are spins alone, and a site's is that within a sphere whose radius is about 0.4 of its atom's shortest bond.", "A label such as Pu3 counts that element's sites, in the structure's order.", "The values with spin–orbit coupling rest on a further run, with no atom moved and the spins started along c. All the others leave it out. A small change in an actinide's spin doesn't show that the coupling matters little.", "A partly filled 5f shell has several states in r²SCAN, and a calculation can end in one that is up to 0.1 eV per atom above the lowest, with another gap and another ranking of the magnetic orders. An order of the 5f electrons can distort a crystal far more here than it really does: in our tests it strained a cubic one by 3.5%.", "The moments on plutonium are the spins alone, without the orbital moment, which opposes the spin and is usually as large or larger. The real moments on plutonium, and their order, may be quite different, or they may vanish.", "r²SCAN puts the filled 5f levels of plutonium too high and the empty ones too low, so the real gap may be much wider than r²SCAN's, as it was by 1.5 to 2 eV in our tests of three dioxides.", "With spin–orbit coupling a gap in r²SCAN is usually too narrow, so it needn't be nearer the real one than the gap without."], "caution": "Some of these results are doubtful; see the notes after them.", "structure": {"cell": {"a": 7.024, "b": 7.122, "c": 7.124, "alpha": 109.34, "beta": 108.55, "gamma": 108.64}, "sites": [["Na", "1a", 0, 0, 0], ["Na", "1e", 0.5, 0.5, 0], ["Na", "1f", 0.5, 0, 0.5], ["Pu", "1b", 0, 0, 0.5], ["Pu", "1c", 0, 0.5, 0], ["Pu", "1d", 0.5, 0, 0], ["Pu", "1h", 0.5, 0.5, 0.5], ["O", "2i", 0.0959, 0.8189, 0.3217], ["O", "2i", 0.175, 0.4003, 0.1801], ["O", "2i", 0.2264, 0.0255, 0.8095], ["O", "2i", 0.2778, 0.6872, 0.0036], ["O", "2i", 0.3241, 0.3226, 0.5963], ["O", "2i", 0.4832, 0.1858, 0.2788]], "relaxed_in": "r²SCAN", "starting_structure": "a calculated one from the Alexandria database"}, "values": {"magnetic_order": "ferrimagnetic", "kind_of_order_is_decided_in_this_method": true, "net_moment_μB_per_formula_unit": 5.0, "magnetisation_T": 0.21, "site_moments_μB": {"Pu3": 2.72, "Pu1": 2.66, "Pu2": 1.94, "Pu4": -2.61, "O4": -0.09, "O5": 0.12, "O6": -0.05, "O1": -0.13, "O3": -0.1, "O2": -0.08}, "with_spin_orbit": {"sizes_of_spin_moments_μB": {"Pu": {"from": 1.78, "to": 2.52}}, "net_spin_moment_μB_per_formula_unit": 4.71}, "without_it_on_the_same_k_points": {"sizes_of_spin_moments_μB": {"Pu": {"from": 1.94, "to": 2.73}}, "net_spin_moment_μB_per_formula_unit": 5.0}}, "ground_state": {"method": "r²SCAN", "program": "dft", "energy_above_hull_meV_per_atom": 100}, "notes_on_the_results": {"notes": ["By their coarse meshes of k-points, the list's energies can be several meV off.", "The crystal's relaxation began in space group Im-3 with 19 atoms in the primitive cell, and didn't keep that symmetry.", "Spins are opposed in all of the Pu3–Pu4 pairs at 4.12 Å and in all of the Pu1–Pu4 pairs at 4.13 Å. The pairs that O bridges at over 140° are Pu–O–Pu at 4.13 Å (148 to 153°), half opposed.", "This is the lowest state found from 20 collinear starts. The list's distances and energies, per Pu, are from rougher runs with fewer k-points, on one structure from earlier in the search, far from the final one. With the two compared states relaxed and with the full k-points, this state lies 13.8 meV per Pu below parallel spins.", "This order ends lower than in the list, after a relaxation that strains the crystal by up to 2.4% and shifts atoms by up to 0.24 Å.", "The starting structure's symmetry leaves electrons in a partly filled degenerate level, so strains that split it were tried too, and led to this state. Parallel spins weren't found with the same distortion, so the small difference between the two may hold more than a coupling of the spins.", "Spin–orbit coupling, which the search of orders leaves out, splits an f shell's levels by itself, so the real crystal may gain nothing by distorting."]}}